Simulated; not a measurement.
{"formula": "C22H8F8", "space_group": "P-1", "property": "Bader charges", "method": {"name": "r²SCAN+rVV10, with Bader's analysis of the density", "program": "our DFT code", "known_error": "In our tests on over 100 crystals, our DFT code's and VASP's mean charges of an element differed by 0.01 e in the median, and by about 0.3 e at most, in perchlorates, where our DFT code's match a calculation with all the electrons."}, "notes": ["Sites are numbered by element in the order of the structure's list, and are given only where an element's atoms differ by 0.05 e or more.", "A Bader charge is not an oxidation state: in a salt it's usually smaller, and in an alloy it also counts how the atoms share the space.", "Our own script averages the atoms' charges, and gives any maximum of the density on a bond between two like atoms of a non-metal or metalloid to those atoms.", "The remaining notes are on the crystal's structure and ground state.", "In a crystal of molecules, the gap in r²SCAN+rVV10 was typically 35 to 45% narrower than by G₀W₀ in our tests."], "structure": {"cell": {"a": 6.261, "b": 7.009, "c": 9.538, "alpha": 75.57, "beta": 72.26, "gamma": 86.93}, "sites": [["C", "2i", 0.03, 0.365, 0.2498], ["C", "2i", 0.0318, 0.4403, 0.1023], ["C", "2i", 0.0675, 0.8798, 0.1781], ["C", "2i", 0.0941, 0.9537, 0.022], ["C", "2i", 0.1316, 0.1075, 0.714], ["C", "2i", 0.1643, 0.4886, 0.937], ["C", "2i", 0.1804, 0.6365, 0.6391], ["C", "2i", 0.2952, 0.9411, 0.907], ["C", "2i", 0.3153, 0.0182, 0.7566], ["C", "2i", 0.3719, 0.5681, 0.678], ["C", "2i", 0.3688, 0.4917, 0.8305], ["H", "2i", 0.177, 0.3075, 0.2821], ["H", "2i", 0.1927, 0.695, 0.5204], ["H", "2i", 0.5201, 0.4409, 0.8586], ["H", "2i", 0.5299, 0.5762, 0.5888], ["F", "2i", 0.1514, 0.1753, 0.5672], ["F", "2i", 0.238, 0.7967, 0.226], ["F", "2i", 0.4729, 0.8512, 0.9413], ["F", "2i", 0.4935, 0.9927, 0.3501]], "relaxed_in": "r²SCAN+rVV10", "starting_structure": "a measured one from the Crystallography Open Database"}, "values": {"mean_charges_e": {"C": 0.22, "H": 0.07, "F": -0.67}, "charges_of_unlike_sites_e": {"C1": -0.02, "C2": -0.06, "C3": 0.62, "C4": 0.08, "C5": 0.64, "C6": -0.06, "C7": -0.04, "C8": 0.63, "C9": 0.66, "C10": -0.04, "C11": -0.01}, "mean_basin_volumes_Å3": {"C": 9.6, "H": 6.4, "F": 14.7}}, "ground_state": {"method": "r²SCAN+rVV10", "program": "our DFT code", "energy_above_hull_meV_per_atom": 388, "magnetic_order": "none"}, "notes_on_the_results": {"notes": ["The remaining notes are on the crystal's structure and ground state.", "Its volume ends 6% smaller than in the measured structure from which it began. The calculation leaves out thermal and zero-point expansion."]}, "run_times": {"this_property": ["Our DFT code, r²SCAN+rVV10 single point with Bader charges (38 atoms, 120 k-points): 24 s on 16 vCPUs (AMD EPYC)."]}}